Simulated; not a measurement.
{"formula": "GaIF", "space_group": "P-1", "property": "effective masses", "method": {"name": "r²SCAN+rVV10 without spin–orbit coupling or phonons, as the bare bands' conductivity masses, averaged over each edge's carriers at 300 K", "program": "The DFT code and BoltzTraP2 26.3.1", "known_error": "In our tests against HSE06 with spin–orbit coupling, r²SCAN's mean masses were 8% off for the electrons of 12 semiconductors and 13% off for the holes of nine, which were mostly too light."}, "notes": ["A carrier's mass is the harmonic mean over directions.", "The distance to the next band is the least at one k-point, among the states within 0.1 eV of the edge.", "Spin–orbit coupling on its heavy atoms can change the masses markedly.", "Coordinates of k are in the reciprocal axes of the conventional cell.", "The remaining notes are on the crystal's structure and ground state.", "The gap of a halide in r²SCAN+rVV10 is typically 25 to 35% too narrow, by our tests.", "With spin–orbit coupling a gap in r²SCAN+rVV10 is usually too narrow, so it needn't be nearer the real one than the gap without."], "values": {"electron_mass_mₑ": 0.43, "electron_masses_by_direction_mₑ": {"at 11° from [1−11]": 0.2, "at 19° from b": 0.85, "at 27° from [1−10]": 1.5}, "electron_density_of_states_mass_mₑ": 0.61, "effective_density_of_conduction_states_at_300_K_per_cm3": 1.2e+19, "conduction_bottom_at": "zone-boundary point k = (0.5, 0, 0)", "distance_to_the_next_conduction_band_eV": 1.61, "hole_mass_mₑ": 1.6, "hole_masses_by_direction_mₑ": {"at 5° from b": 0.65, "at 19° from the normal to the bc plane": 4.6, "at 16° from the normal to the ab plane": 9.7}, "hole_density_of_states_mass_mₑ": 2.4, "effective_density_of_valence_states_at_300_K_per_cm3": 9.6e+19, "valence_top_at": "zone-boundary point k = (0, 0, 0.5)", "distance_to_the_next_valence_band_eV": 0.16}, "structure": {"cell": {"a": 4.592, "b": 4.43, "c": 9.319, "alpha": 89.7, "beta": 87.7, "gamma": 61.39}, "sites": [["Ga", "2i", 0.2262, 0.4424, 0.0754], ["I", "2i", 0.3714, 0.3135, 0.329], ["F", "2i", 0.3503, 0.8093, 0.0313]], "relaxed_in": "r²SCAN+rVV10", "starting_structure": "a calculated one from the Alexandria database"}, "ground_state": {"method": "r²SCAN+rVV10", "program": "dft", "energy_above_hull_meV_per_atom": 71, "magnetic_order": "none"}, "run_times": {"this_property": ["r²SCAN+rVV10 single point with band energies, 5 runs (6 atoms, 60 k-points): from 7 s (bands at 289 k-points) to 12 s (bands at 320 k-points) on 16 vCPUs (Intel Xeon), summing to 49 s.", "BoltzTraP2, band interpolation and Boltzmann transport (6 atoms, 5 bands, 691 irreducible k-points): 16 s on 4 vCPUs (AMD EPYC).", "Together these used 14 vCPU-minutes."]}}